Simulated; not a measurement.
{"formula": "NiO2", "space_group": "R-3m", "property": "electronic permittivity and Born charges", "method": {"name": "HSE06 perturbation theory, with the ions held, on the structure from r²SCAN+U+rVV10 (U = 2.4 eV on Ni)", "program": "dft", "known_error": "In our tests of HSE06 on 19 crystals without moments, the electronic permittivity was typically 2% from the measured one, and at worst 35% too low."}, "notes": ["The indices and the reflectance, at normal incidence, hold well below the gap and above the vibrations, and the polarisability is by Clausius and Mossotti's relation. A single permittivity is a mean over directions, and the single index and the reflectance follow from the mean electronic permittivity. The principal indices are listed lowest first, and the birefringence is their spread.", "Tensors have x along a and y in the plane of a and b, and a Born tensor is that of the atom at its site's listed position, with a row for each direction of the field.", "The structure's stability wasn't tested in HSE06.", "The remaining notes are on the crystal's structure and ground state.", "In a compound of low-spin Fe, Co or Ni without moments, the gap in r²SCAN+U+rVV10 can be too wide as well as too narrow."], "values": {"electronic_permittivity": 8.74, "refractive_index": 2.96, "principal_refractive_indices": [1.824, 3.383, 3.383], "birefringence": 1.56, "reflectance_below_the_gap": 0.245, "electronic_polarisability_Å3_per_formula_unit": 5.01, "electronic_permittivity_tensor": [[11.4, 0, 0], [0, 11.4, 0], [0, 0, 3.33]], "born_charges_e": [{"site": "Ni", "mean": 3.49, "tensor": [[4.92, 0, 0], [0, 4.92, 0], [0, 0, 0.63]]}, {"site": "O", "mean": -1.75, "tensor": [[-2.46, 0, 0], [0, -2.46, 0], [0, 0, -0.32]]}]}, "structure": {"cell": {"a": 2.769, "c": 13.164}, "sites": [["Ni", "3a", 0, 0, 0], ["O", "6c", 0, 0, 0.2616]], "relaxed_in": "r²SCAN+U+rVV10 (U = 2.4 eV on Ni)", "starting_structure": "a calculated one from the Alexandria database"}, "ground_state": {"method": "r²SCAN+U+rVV10", "program": "dft", "energy_above_hull_meV_per_atom": 156, "magnetic_order": "none"}, "run_times": {"this_property": ["HSE06 single point (3 atoms, 196 k-points): 5 s on 16 vCPUs (AMD EPYC).", "HSE06 DFPT permittivity and Born charges with their ground state (3 atoms, 196 k-points, further k-points of its own for the field's response): 15 s on 16 vCPUs (AMD EPYC).", "Together these used 5.3 vCPU-minutes."]}}